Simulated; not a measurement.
{"formula": "Ti3V3Au2", "space_group": "R32", "property": "electric field gradients and quadrupole couplings", "method": {"name": "r²SCAN", "program": "dft", "known_error": "These runs use the DFT code's usual PAW data, as the ground state did."}, "notes": ["The gradients are for atoms at rest. Vzz is the tensor's principal value of largest size. A coupling is the size of eQVzz/h, for the isotope's tabulated quadrupole moment Q (Stone, IAEA, INDC(NDS)-0833, 2021).", "Spin–orbit coupling is left out, which can move the gradients at and beside Au. In our tests it moved some heavy elements' by next to nothing, and Bi's in Bi₂Se₃ by over half.", "The gradients are those of the magnetic state, whose order, uneven filling of the orbitals or slight distortion can give a site a gradient or an asymmetry that the structure's symmetry forbids. Where it makes a site's atoms differ, the largest is given. An NQR line leaves out the hyperfine field of that order, which would split it.", "The remaining notes are on the crystal's structure and ground state.", "A non-collinear magnetic order, of which none was calculated, may be lower.", "r²SCAN can give a metal moments that are too large, or that the real one lacks, and can choose the wrong order."], "caution": "Some of these results are doubtful; see the notes after them.", "values": {"sites": {"Ti": {"Vzz_1e21_V_per_m2": 2.4, "asymmetry": 0.24, "isotope": "49Ti", "quadrupole_coupling_size_MHz": 14.3, "highest_NQR_line_MHz": 3.05}, "V": {"Vzz_1e21_V_per_m2": 3.66, "asymmetry": 0.08, "isotope": "51V", "quadrupole_coupling_size_MHz": 4.61, "highest_NQR_line_MHz": 0.986}, "Au": {"Vzz_1e21_V_per_m2": -2.47, "asymmetry": 0.0, "Vzz_axis": "along c", "isotope": "197Au", "quadrupole_coupling_size_MHz": 32.7, "highest_NQR_line_MHz": 16.4}}}, "structure": {"cell": {"a": 7.061, "c": 8.669}, "sites": [["Ti", "9d", 0.2573, 0, 0], ["V", "9e", 0.7578, 0, 0.5], ["Au", "6c", 0, 0, 0.2456]], "relaxed_in": "r²SCAN", "starting_structure": "a calculated one from the Open Quantum Materials Database"}, "ground_state": {"method": "r²SCAN", "program": "dft", "energy_above_hull_meV_per_atom": null, "magnetic_order": "antiferromagnetic"}, "notes_on_the_results": {"notes": ["By Löwdin's projections in the DFT code, Au's d orbitals hold 9.45 electrons, and dxy + dx²−y² − (dxz + dyz)/2 − dz² is +0.01, with z along the axis of Vzz. These counts move charge from anions to cations, so they compare only between sites with like neighbours, and to about 0.03 electron. A positive imbalance makes Vzz more positive, but uneven p orbitals, which aren't counted, often outweigh it.", "The gradient at Au is less sure than the known error says. Those of linear gold(I) were 11 to 38% too small, and those of square-planar gold(III) up to 1.9 mm/s off, most of all where the measured one is near zero.", "At Ti and V, a coarser mesh of k-points may change the gradient by up to a quarter, or by 0.04 × 10²¹ V/m² where it is small.", "The remaining notes are on the crystal's structure and ground state.", "We don't give the energy above the hull, which is in doubt."]}, "run_times": {"this_property": ["r²SCAN single point with electric field gradients (16 atoms, 9×9×9 k-mesh, spin-polarised): 2.6 min on 16 vCPUs (Intel Xeon).", "r²SCAN single point with electric field gradients on a coarser k-mesh as a check (16 atoms, 7×7×7 k-mesh, spin-polarised): 4.7 min on 4 vCPUs (Intel Xeon).", "r²SCAN single point (16 atoms, 7×7×7 k-mesh, spin-polarised): 48 s on 16 vCPUs (AMD EPYC).", "Together these used 73 vCPU-minutes."]}}